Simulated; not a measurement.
{"formula": "P2O5", "space_group": "Pnma", "property": "point defect", "of": {"defect": "Cl on O's site", "site": ["O", "4c", 0.1425, 0.25, 0.6635]}, "method": {"name": "r²SCAN+rVV10 supercell at one k-point, searched from several starting structures in PBEsol, corrected for its size, and set against HSE06's band edges", "program": "VASP 6.6.1, with our DFT code for the band edges and the permittivity, and pydefect 0.10.1 for the correction"}, "notes": ["Charges from +1 to −1 were calculated, in a supercell of 112 atoms whose images lie 11.5 Å apart. There, at one mean-value k-point, away from Γ, VASP relaxed 13 defect structures with PBEsol, and then, with r²SCAN+rVV10, the best at each charge that the defect held. A relaxation stops, often at its first step in the second functional, once it is predicted to gain under 4 meV more in the first or 8 meV in the second, and that gain is counted. One that runs out of steps may have up to 50 meV left. The size correction (after Kumagai and Oba) uses a static permittivity of 4.0 to 7.3 by axis. Of three sites it is on the one that is lowest at a charge of +1, by 1.91 and 2.25 eV in PBEsol. Its other charges were started only there, and on another site its levels may differ. Of the four sites that O has, only three were calculated.", "Only the nearest neighbours are listed, so longer bonds may be left out.", "The remaining notes are on the crystal's structure and ground state.", "The gap in r²SCAN+rVV10 is typically 20 to 30% too narrow, by our tests."], "caution": "Some of these results are doubtful; see the notes after them.", "structure": {"cell": {"a": 9.1, "b": 4.899, "c": 7.108}, "sites": [["P", "4c", 0.0943, 0.25, 0.1581], ["P", "4c", 0.2619, 0.25, 0.7972], ["O", "4c", 0.1425, 0.25, 0.6635], ["O", "4c", 0.2257, 0.25, 0.0146], ["O", "4c", 0.4443, 0.25, 0.4133], ["O", "8d", 0.1299, 0.0017, 0.2905]], "relaxed_in": "r²SCAN+rVV10", "starting_structure": "a measured one from the Crystallography Open Database"}, "values": {"stable_charges": null, "transition_levels": null, "formation_energy_with_fermi_level_at_valence_band_top_eV": null, "formation_energy_with_fermi_level_in_mid_gap_eV": null}, "ground_state": {"method": "r²SCAN+rVV10", "program": "our DFT code", "energy_above_hull_meV_per_atom": 0, "magnetic_order": "none"}, "notes_on_the_results": {"notes": ["The band edges are HSE06's, by our DFT code, 7.4 eV apart. Aligned by the mean electrostatic potential, HSE06's valence-band top lies 0.85 eV below r²SCAN+rVV10's, and its conduction-band bottom 0.47 eV above r²SCAN+rVV10's, whose gap is 6.11 eV with the supercell's settings. Unless it is said below, a deep level stays put while those edges move, so its depth changes by that edge's shift.", "The defect's levels aren't settled, since at a charge of −1 the whole cell rearranged. Started from the same rearrangement, the perfect supercell gains nothing that matters in PBEsol, so the rearrangement is the defect's own, and reaches too far for this cell.", "The study goes on without counting those runs of the defect, so none of the numbers below is settled. As the Fermi level rises through the gap, the defect's charge goes from +1 to −1. (+1/−1) lies 4.73 eV above the valence-band top and 2.71 eV below the conduction-band bottom. It takes more than one electron at once (negative U), and there the charge 0 lies 0.46 eV higher. A missing state could only deepen the donor level.", "At a charge of +1, it has 1 P at 1.91 Å, where O had 1 P at 1.44 Å. At a charge of −1, it has 1 P at 2.07 Å, where O had 1 P at 1.44 Å, and 2 O atoms have moved 1.0 Å off their sites.", "Formation energy, not settled: 1.34 eV with the Fermi level in mid-gap (−2.38 eV at the valence-band top and −0.36 eV at the conduction-band bottom), under the conditions of growth that favour the defect most, with chemical potentials, counted from the elements at 0 K, of −1.20 eV for Cl and −3.03 eV for O, in equilibrium with Cl₂ gas at 1000 K and 1 bar and elemental P. Where the energy is below zero, the defect would form until it had moved the Fermi level.", "At a charge of −1 the defect can capture a hole from the valence-band top, which frees 4.27 eV. Its luminescence isn't settled, since its levels aren't, so these numbers are only for information. The atoms then move, by 5.8 amu^½ Å in mass-weighted distance, and give 2.14 eV to phonons, so the emission peaks at 2.13 eV. Of that relaxation, 0.33 eV is the correction for the cell's size, mostly for the ions' polarisation beyond it. The motion and its forces are only those within the cell. By the forces that set off that motion, the phonons' mean energy is 63 meV, and so the Huang–Rhys factor is 34. That makes the band 0.87 eV wide at half its height in the cold, and 0.94 eV at 300 K. The two states' parabolas cross 0.53 eV up, which is the classical barrier to capture without light. Any error in HSE06's gap passes into these energies. This capture is at the level (0/−1), 4.27 eV above the valence-band top and 3.16 eV below the conduction-band bottom. That isn't among the levels above, since the state at a charge of 0 misses being stable by 0.46 eV where it comes nearest. In that state, with one unpaired electron and 46% of the atoms' spin on one P, it has 1 P at 2.00 Å, where O had 1 P at 1.44 Å.", "At a charge of −1 at least one starting structure didn't settle, or rearranged the whole cell, and is left out.", "These further numbers aren't settled. Another state at a charge of −1 isn't counted, since the whole cell rearranged. If it is counted, then by r²SCAN+rVV10's own states, at +1, 0 and −1, (+1/−1) lies 2.95 eV below the conduction-band bottom."], "on_the_method": {"known_error": "Twenty donors' levels were 0.15 eV from measured ones on average, but the seven deeper than 0.1 eV were 0.4 off and the worst 1.4; formation energies were 0.5 eV off for Schottky and Frenkel pairs, nearly all in halides, and a like calculation of neutral oxygen vacancies was 0.8 eV off."}}, "run_times": {"this_property": ["Our DFT code, r²SCAN single point, 2 runs (28 atoms): 11 s (36 k-points) and 23 s (120 k-points) on 4 vCPUs (Intel Xeon 6975P-C).", "Our DFT code, r²SCAN single point with band energies, 3 runs (28 atoms): from 11 s (72 k-points, bands at 4 k-points) to 34 s (36 k-points, bands at 65 k-points) on 4 vCPUs, summing to 62 s.", "Our DFT code, HSE06 single point with band energies (28 atoms, 16 k-points, bands at 2 k-points): 65 s on 16 vCPUs (AMD EPYC).", "Our DFT code, r²SCAN DFPT Γ-point phonons, permittivity and Born charges with their ground state (28 atoms, 36 k-points, further k-points of its own for the field's response): 40 s on 16 vCPUs (AMD EPYC).", "pydefect, finite-size charge corrections, 14 runs: 2 to 4 s each on 4 vCPUs (AMD EPYC), summing to 40 s.", "Its runs, timed or not, include those on the perfect crystal, and any on an element, but not those behind its hull of competing phases."]}}